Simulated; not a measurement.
{"formula": "PbSe2", "space_group": "Pa-3", "property": "shifts of the vibrations at Γ with pressure", "method": {"name": "harmonic modes at Γ, from force constants by displacements in r²SCAN+rVV10, in cells with 2% less and more volume, with the shape and atoms relaxed", "program": "The DFT code, with our own scripts for the modes and their slopes", "known_error": "In our tests on 14 insulators without moments, half of 62 measured slopes, all under 10 cm⁻¹ per GPa, were met within 0.4, and nine in ten within 1.1."}, "notes": ["A Grüneisen parameter is −d ln ν/d ln V, and a slope is that times the frequency over the bulk modulus, both at zero pressure and 0 K.", "Under 50 cm⁻¹ neither a Grüneisen parameter nor a slope counts as a value, since a small error in the forces can change them much.", "In our tests, two codes' Grüneisen parameters differed by up to 0.15 for lines above 170 cm⁻¹, and mostly by up to 0.4 for those from 90 to 150, and none under 90 was compared. For a line near 90 cm⁻¹ that pressure softens fast, they were −5.9 and −4.4.", "Polar modes are taken at their transverse frequencies.", "The vibrations are calculated without spin–orbit coupling, which can shift them with such heavy atoms.", "The remaining notes are on the crystal's structure and ground state.", "The ground state's two gaps alone don't show whether spin–orbit coupling has inverted the bands.", "Without spin–orbit coupling, the gap in r²SCAN+rVV10 of a compound of Pb, Bi or Po can be far wider than the real one, as it is in PbTe and Bi₂Te₃.", "With spin–orbit coupling a gap in r²SCAN+rVV10 is usually too narrow, unless the bands are inverted, so it needn't be nearer the real one than the gap without."], "caution": "Some of these results are doubtful; see the notes after them.", "values": {"highest_mode_slope_cm-1_per_GPa": 2.3, "highest_mode_gruneisen_parameter": 0.37, "least_gruneisen_parameter_of_modes_from_50_cm-1": 0.34, "modes": [{"frequency_cm-1": 13, "symmetry": "Eu", "allowed_in": "neither Raman nor infrared", "gruneisen_parameter": null, "slope_cm-1_per_GPa": null, "kinetic_energy_and_motion": "Se 54%, Pb 46%"}, {"frequency_cm-1": 27, "symmetry": "Tu", "allowed_in": "infrared", "gruneisen_parameter": null, "slope_cm-1_per_GPa": null, "kinetic_energy_and_motion": "Pb 53%, Se 47%"}, {"frequency_cm-1": 33, "symmetry": "Tu", "allowed_in": "infrared", "gruneisen_parameter": null, "slope_cm-1_per_GPa": null, "kinetic_energy_and_motion": "Se 86%; shifts Se₂ groups"}, {"frequency_cm-1": 37, "symmetry": "Au", "allowed_in": "neither Raman nor infrared", "gruneisen_parameter": null, "slope_cm-1_per_GPa": null, "kinetic_energy_and_motion": "Se 64%, Pb 36%; shifts Se₂ groups"}, {"frequency_cm-1": 64, "symmetry": "Tu", "allowed_in": "infrared", "gruneisen_parameter": 5.7, "slope_cm-1_per_GPa": 8.4, "kinetic_energy_and_motion": "Pb 69%, Se 31%"}, {"frequency_cm-1": 73, "symmetry": "Eu", "allowed_in": "neither Raman nor infrared", "gruneisen_parameter": 5.0, "slope_cm-1_per_GPa": 8.5, "kinetic_energy_and_motion": "Pb 54%, Se 46%"}, {"frequency_cm-1": 84, "symmetry": "Tu", "allowed_in": "infrared", "gruneisen_parameter": 3.0, "slope_cm-1_per_GPa": 5.9, "kinetic_energy_and_motion": "Pb 59%, Se 41%"}, {"frequency_cm-1": 85, "symmetry": "Au", "allowed_in": "neither Raman nor infrared", "gruneisen_parameter": 1.6, "slope_cm-1_per_GPa": 3.2, "kinetic_energy_and_motion": "Pb 64%, Se 36%"}, {"frequency_cm-1": 92, "symmetry": "Tu", "allowed_in": "infrared", "gruneisen_parameter": 2.5, "slope_cm-1_per_GPa": 5.4, "kinetic_energy_and_motion": "Se 52%, Pb 48%"}, {"frequency_cm-1": 118, "symmetry": "Tg", "allowed_in": "Raman", "gruneisen_parameter": 1.1, "slope_cm-1_per_GPa": 3.0, "kinetic_energy_and_motion": "Se 100%; turns Se₂ groups"}, {"frequency_cm-1": 118, "symmetry": "Eg", "allowed_in": "Raman", "gruneisen_parameter": 1.0, "slope_cm-1_per_GPa": 2.6, "kinetic_energy_and_motion": "Se 100%; turns Se₂ groups"}, {"frequency_cm-1": 127, "symmetry": "Tg", "allowed_in": "Raman", "gruneisen_parameter": 1.0, "slope_cm-1_per_GPa": 3.0, "kinetic_energy_and_motion": "Se 100%; turns Se₂ groups"}, {"frequency_cm-1": 264, "symmetry": "Tg", "allowed_in": "Raman", "gruneisen_parameter": 0.34, "slope_cm-1_per_GPa": 2.0, "kinetic_energy_and_motion": "Se 100%; stretches Se–Se"}, {"frequency_cm-1": 271, "symmetry": "Ag", "allowed_in": "Raman", "gruneisen_parameter": 0.37, "slope_cm-1_per_GPa": 2.3, "kinetic_energy_and_motion": "Se 100%; stretches Se–Se"}], "bulk_modulus_GPa": 43}, "structure": {"cell": {"a": 7.179}, "sites": [["Pb", "4a", 0, 0, 0], ["Se", "8c", 0.4048, 0.4048, 0.4048]], "relaxed_in": "r²SCAN+rVV10", "starting_structure": "a calculated one from the Open Quantum Materials Database"}, "ground_state": {"method": "r²SCAN+rVV10", "program": "dft", "energy_above_hull_meV_per_atom": 67, "magnetic_order": "none"}, "notes_on_the_results": {"notes": ["The lowest frequency is too near zero to tell whether the crystal would distort, since for such a vibration a real one under 20 cm⁻¹ can't be told from an imaginary one.", "In its harmonic spectrum, by frozen waves, a mode at Γ or on the zone's boundary is too soft, beside the calculation's noise, to be sure of its frequency or that it's real.", "The remaining notes are on the crystal's structure and ground state.", "Another structure of this formula, one from the Materials Project in space group I4/mcm, lies 37 meV per atom below the crystal."]}, "run_times": {"this_property": ["r²SCAN+rVV10 relaxation in a fixed cell, 3 runs (12 atoms, 108 k-points): from 10 s (1 step) to 10 s (3 steps) on 16 vCPUs (AMD EPYC), summing to 30 s.", "r²SCAN+rVV10 finite-difference Γ-point phonons with their ground state (12 atoms, 54 k-points): 32 s on 16 vCPUs (AMD EPYC).", "r²SCAN+rVV10 finite-difference Γ-point phonons with their ground state, 3 runs (12 atoms, 250 k-points): 2.0 to 2.7 min each on 16 vCPUs (Intel Xeon), summing to 6.7 min.", "Together these used 2.1 vCPU-hours."]}}